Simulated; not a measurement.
{"series": "Ions by the loss of CNMe from MCp(CNMe), in the gas", "what_changes": "the central atom, M", "about": "These values are gathered from the members' own records, and the series may have further members that aren't given here. A pair of members is compared in the methods that have both. The methods disagree on it if two put it in opposite orders, each by more than any stated margin, and it's otherwise too close to tell if one is within that margin. Signs are counted likewise. A percentage is null where the mean size is within the margin. Agreement between methods doesn't show that they're right.", "quantities": [{"quantity": "the threshold at 0 K of dissociative attachment, with the electron on what is lost, in eV", "methods_and_checks": ["A threshold is the least energy that an electron has to bring for the parts at rest, with no barrier or resonance calculated, and a negative one means that the step gives out energy. Single points in PySCF, in a triple-zeta basis with diffuse functions (quadruple zeta for CCSD(T)), on ωB97X-D3(BJ) structures, with a shared spin–orbit shift and, unless the value is vertical, zero-point energy. A member may never have been made. Each ion has the lowest form that any start reached. Other isomers weren't searched for, and may lie lower. Thresholds of attachment aren't checked against measurements."], "members": [{"member": "e⁻ + CoCp(CNMe) → CoCp + CNMe⁻ (as loosely held pieces)", "note": "CNMe⁻ has 1 stretched or broken N–C bond (3.40 Å). Without the long bond, its pieces are CN (Hirshfeld charge -0.92) and CH3 (Hirshfeld charge -0.08). So this value isn't comparable with an intact ion's. ωB97M-V lies 0.33 eV outside the other functionals' range for this value, so the main value is unsure. In smaller compounds of transition metals where it did so, CCSD(T) usually lay towards the others.", "ωB97M-V": 2.07, "PBE0-D3(BJ)": 2.44, "r²SCAN-D4": 2.63, "B2GP-PLYP-D3(BJ)": 2.4}, {"member": "e⁻ + RhCp(CNMe) → RhCp + CNMe⁻ (as loosely held pieces)", "note": "CNMe⁻ has 1 stretched or broken N–C bond (3.40 Å). Without the long bond, its pieces are CN (Hirshfeld charge -0.92) and CH3 (Hirshfeld charge -0.08). So this value isn't comparable with an intact ion's. The singlet of RhCp(CNMe) lies too close to its triplet to be sure of its spin.", "ωB97M-V": 1.9, "PBE0-D3(BJ)": 2.31, "r²SCAN-D4": 2.37, "B2GP-PLYP-D3(BJ)": 2.2}, {"member": "e⁻ + IrCp(CNMe) → IrCp + CNMe⁻ (as loosely held pieces)", "note": "CNMe⁻ has 1 stretched or broken N–C bond (3.40 Å). Without the long bond, its pieces are CN (Hirshfeld charge -0.92) and CH3 (Hirshfeld charge -0.08). So this value isn't comparable with an intact ion's. The methods disagree on the spin of IrCp(CNMe): the singlet is lower in B2GP-PLYP-D3(BJ), by up to 0.11 eV. The relaxed IrCp(CNMe) is taken as the triplet in every method.", "ωB97M-V": 3.01, "PBE0-D3(BJ)": 3.42, "r²SCAN-D4": 3.33, "B2GP-PLYP-D3(BJ)": 3.27}, {"member": "e⁻ + CuCp(CNMe) → CuCp + CNMe⁻ (as loosely held pieces)", "note": "CNMe⁻ has 1 stretched or broken N–C bond (3.40 Å). Without the long bond, its pieces are CN (Hirshfeld charge -0.92) and CH3 (Hirshfeld charge -0.08). So this value isn't comparable with an intact ion's. ωB97M-V lies 0.30 eV outside the other functionals' range for this value, so the main value is unsure. In smaller compounds of transition metals where it did so, CCSD(T) usually lay towards the others.", "ωB97M-V": 2.24, "PBE0-D3(BJ)": 2.58, "r²SCAN-D4": 2.8, "B2GP-PLYP-D3(BJ)": 2.54}], "agreement": {"margin": 0.05, "all methods": {"on_each_member's_sign": {"agree": 4, "disagree": 0}, "on_each_pair's_order": {"agree": 6, "disagree": 0}}, "PBE0-D3(BJ) against ωB97M-V": {"on_each_member's_sign": {"agree": 4, "disagree": 0}, "on_each_pair's_order": {"agree": 6, "disagree": 0}, "mean_difference": 0.383, "mean_absolute_difference_as_percent_of_the_mean_size": 16.6, "mean_absolute_difference_in_changes_between_members_as_percent_of_their_mean_size": 7.1}, "r²SCAN-D4 against ωB97M-V": {"on_each_member's_sign": {"agree": 4, "disagree": 0}, "on_each_pair's_order": {"agree": 6, "disagree": 0}, "mean_difference": 0.478, "mean_absolute_difference_as_percent_of_the_mean_size": 20.7, "mean_absolute_difference_in_changes_between_members_as_percent_of_their_mean_size": 23.1}, "B2GP-PLYP-D3(BJ) against ωB97M-V": {"on_each_member's_sign": {"agree": 4, "disagree": 0}, "on_each_pair's_order": {"agree": 6, "disagree": 0}, "mean_difference": 0.298, "mean_absolute_difference_as_percent_of_the_mean_size": 12.9, "mean_absolute_difference_in_changes_between_members_as_percent_of_their_mean_size": 6.0}}}, {"quantity": "the threshold at 0 K of dissociative ionisation, in eV", "methods_and_checks": ["A threshold is the least energy that an electron has to bring for the parts at rest, with no barrier or resonance calculated, and a negative one means that the step gives out energy. Single points in PySCF, in a triple-zeta basis with diffuse functions (quadruple zeta for CCSD(T)), on ωB97X-D3(BJ) structures, with a shared spin–orbit shift and, unless the value is vertical, zero-point energy. A member may never have been made. Each ion has the lowest form that any start reached. Other isomers weren't searched for, and may lie lower. The check that follows covers only the members that are marked as within it. On 16 measured thresholds of dissociative ionisation (of halomethanes, three hydrides and three carbonyls), ωB97M-V is off by a mean of 0.25 eV (2.1%), which passes the limit of 3% that was set beforehand, as do its trends."], "members": [{"member": "e⁻ + CoCp(CNMe) → CoCp⁺ + CNMe + 2 e⁻", "ωB97M-V": 8.57, "PBE0-D3(BJ)": 8.77, "r²SCAN-D4": 9.25, "B2GP-PLYP-D3(BJ)": 9.28}, {"member": "e⁻ + RhCp(CNMe) → RhCp⁺ + CNMe + 2 e⁻", "note": "The singlet of RhCp(CNMe) lies too close to its triplet to be sure of its spin.", "ωB97M-V": 8.24, "PBE0-D3(BJ)": 8.53, "r²SCAN-D4": 8.75, "B2GP-PLYP-D3(BJ)": 8.45}, {"member": "e⁻ + IrCp(CNMe) → IrCp⁺ + CNMe + 2 e⁻", "note": "The methods disagree on the spin of IrCp(CNMe): the singlet is lower in B2GP-PLYP-D3(BJ), by up to 0.11 eV. The relaxed IrCp(CNMe) is taken as the triplet in every method.", "ωB97M-V": 9.18, "PBE0-D3(BJ)": 9.54, "r²SCAN-D4": 9.83, "B2GP-PLYP-D3(BJ)": 9.45}, {"member": "e⁻ + CuCp(CNMe) → CuCp⁺ + CNMe + 2 e⁻", "ωB97M-V": 9.52, "PBE0-D3(BJ)": 9.7, "r²SCAN-D4": 10.05, "B2GP-PLYP-D3(BJ)": 9.97}], "agreement": {"margin": 0.05, "all methods": {"on_each_member's_sign": {"agree": 4, "disagree": 0}, "on_each_pair's_order": {"agree": 6, "disagree": 0}}, "PBE0-D3(BJ) against ωB97M-V": {"on_each_member's_sign": {"agree": 4, "disagree": 0}, "on_each_pair's_order": {"agree": 6, "disagree": 0}, "mean_difference": 0.257, "mean_absolute_difference_as_percent_of_the_mean_size": 2.9, "mean_absolute_difference_in_changes_between_members_as_percent_of_their_mean_size": 14.2}, "r²SCAN-D4 against ωB97M-V": {"on_each_member's_sign": {"agree": 4, "disagree": 0}, "on_each_pair's_order": {"agree": 6, "disagree": 0}, "mean_difference": 0.593, "mean_absolute_difference_as_percent_of_the_mean_size": 6.7, "mean_absolute_difference_in_changes_between_members_as_percent_of_their_mean_size": 14.2}, "B2GP-PLYP-D3(BJ) against ωB97M-V": {"on_each_member's_sign": {"agree": 4, "disagree": 0}, "on_each_pair's_order": {"agree": 6, "disagree": 0}, "mean_difference": 0.41, "mean_absolute_difference_as_percent_of_the_mean_size": 4.6, "mean_absolute_difference_in_changes_between_members_as_percent_of_their_mean_size": 37.8}}}, {"quantity": "the threshold at 0 K of dissociative attachment, with the electron on what remains, in eV", "methods_and_checks": ["A threshold is the least energy that an electron has to bring for the parts at rest, with no barrier or resonance calculated, and a negative one means that the step gives out energy. Single points in PySCF, in a triple-zeta basis with diffuse functions (quadruple zeta for CCSD(T)), on ωB97X-D3(BJ) structures, with a shared spin–orbit shift and, unless the value is vertical, zero-point energy. A member may never have been made. Each ion has the lowest form that any start reached. Other isomers weren't searched for, and may lie lower. Thresholds of attachment aren't checked against measurements."], "members": [{"member": "e⁻ + CoCp(CNMe) → CoCp⁻ + CNMe", "note": "CoCp⁻ keeps 1 imaginary mode, of up to 175i cm⁻¹, which pushing the atoms that way didn't remove.", "ωB97M-V": 1.18, "PBE0-D3(BJ)": 1.32, "r²SCAN-D4": 1.53, "B2GP-PLYP-D3(BJ)": 1.45}, {"member": "e⁻ + RhCp(CNMe) → RhCp⁻ + CNMe", "note": "The singlet of RhCp(CNMe) lies too close to its triplet to be sure of its spin.", "ωB97M-V": 1.17, "PBE0-D3(BJ)": 1.36, "r²SCAN-D4": 1.49, "B2GP-PLYP-D3(BJ)": 1.4}, {"member": "e⁻ + IrCp(CNMe) → IrCp⁻ + CNMe", "note": "The methods disagree on the spin of IrCp(CNMe): the singlet is lower in B2GP-PLYP-D3(BJ), by up to 0.11 eV. The relaxed IrCp(CNMe) is taken as the triplet in every method.", "ωB97M-V": 1.7, "PBE0-D3(BJ)": 2.0, "r²SCAN-D4": 2.03, "B2GP-PLYP-D3(BJ)": 1.97}, {"member": "e⁻ + CuCp(CNMe) → CuCp⁻ + CNMe", "note": "CuCp⁻ keeps 1 imaginary mode, of up to 67i cm⁻¹, which pushing the atoms that way didn't remove.", "ωB97M-V": 1.29, "PBE0-D3(BJ)": 1.39, "r²SCAN-D4": 1.64, "B2GP-PLYP-D3(BJ)": 1.58}], "agreement": {"margin": 0.05, "all methods": {"on_each_member's_sign": {"agree": 4, "disagree": 0}, "on_each_pair's_order": {"agree": 4, "disagree": 0, "too_close_to_tell": 2}}, "PBE0-D3(BJ) against ωB97M-V": {"on_each_member's_sign": {"agree": 4, "disagree": 0}, "on_each_pair's_order": {"agree": 4, "disagree": 0, "too_close_to_tell": 2}, "mean_difference": 0.183, "mean_absolute_difference_as_percent_of_the_mean_size": 13.7, "mean_absolute_difference_in_changes_between_members_as_percent_of_their_mean_size": 38.2}, "r²SCAN-D4 against ωB97M-V": {"on_each_member's_sign": {"agree": 4, "disagree": 0}, "on_each_pair's_order": {"agree": 5, "disagree": 0, "too_close_to_tell": 1}, "mean_difference": 0.337, "mean_absolute_difference_as_percent_of_the_mean_size": 25.3, "mean_absolute_difference_in_changes_between_members_as_percent_of_their_mean_size": 6.5}, "B2GP-PLYP-D3(BJ) against ωB97M-V": {"on_each_member's_sign": {"agree": 4, "disagree": 0}, "on_each_pair's_order": {"agree": 5, "disagree": 0, "too_close_to_tell": 1}, "mean_difference": 0.265, "mean_absolute_difference_as_percent_of_the_mean_size": 19.9, "mean_absolute_difference_in_changes_between_members_as_percent_of_their_mean_size": 10.6}}}]}